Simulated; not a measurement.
{"formula": "ZnSnF6", "space_group": "R-3", "property": "Seebeck coefficient against doping and temperature", "of": {"carriers": "electrons"}, "method": {"name": "Boltzmann equation at a constant relaxation time, on HSE06's bands with spin–orbit coupling, as our own script fitted them to its levels and r²SCAN's", "program": "The DFT code and BoltzTraP2 26.3.1"}, "notes": ["BoltzTraP2 interpolated the bands from 286 k-points that symmetry leaves distinct, and misses further points near the edges by about 1 meV.", "Each mass is that of one parabolic band with as many electrons and the same conductivity or Seebeck coefficient.", "The values without an axis are for grains of all orientations side by side.", "While one sign of carrier conducts, the coefficient depends on how the relaxation time changes with energy, and not on its length. The second set of values has scattering in proportion to the density of states, which in doped crystals missed measurements by more, nearly always falling short, and sometimes had the wrong sign.", "The highest power factor is sought among the dopings of 10¹⁷ to 10²¹ per cm³ that give the coefficient the carriers' own sign, and leave the Fermi level within 0.5 eV of the gap.", "Doping only moves the Fermi level in the static crystal's bands, which is crude at 10²¹ per cm³. Phonon drag and polarons are left out, and whether the crystal can be so doped or so heated isn't calculated.", "The remaining notes are on the crystal's structure and ground state.", "The gap of a halide in r²SCAN is typically 25 to 35% too narrow, by our tests."], "caution": "Some of these results are doubtful; see the notes after them.", "structure": {"cell": {"a": 5.137, "c": 13.936}, "sites": [["Zn", "3a", 0, 0, 0], ["Sn", "3b", 0, 0, 0.5], ["F", "18f", 0.0037, 0.373, 0.2488]], "relaxed_in": "r²SCAN", "starting_structure": "a calculated one from the Materials Project"}, "values": {"net_doping_per_cm3": [1e+18, 1e+19, 1e+20, 1e+21], "seebeck_coefficient_microvolt_per_K": {"300 K": [-414, -222, -73, null], "600 K": [-504, -308, -131, null], "900 K": [-557, -360, -174, null]}, "seebeck_coefficient_with_scattering_by_density_of_states_microvolt_per_K": {"300 K": [-365, -179, -49, null], "600 K": [-456, -262, -95, null], "900 K": [-508, -312, -132, null]}, "seebeck_coefficient_by_axis_microvolt_per_K": {"a": {"300 K": [-414, -222, -73, null], "600 K": [-504, -308, -131, null], "900 K": [-557, -360, -174, null]}, "c": {"300 K": [-414, -222, -73, null], "600 K": [-504, -308, -132, null], "900 K": [-557, -360, -174, null]}}, "conductivity_over_relaxation_time_1e18_per_ohm_m_s": {"300 K": [0.052, 0.52, 5.0, null], "600 K": [0.051, 0.51, 5.0, null], "900 K": [0.05, 0.5, 4.9, null]}, "conductivity_over_relaxation_time_by_axis_1e18_per_ohm_m_s": {"a": {"300 K": [0.05, 0.5, 4.8, null], "600 K": [0.049, 0.49, 4.8, null], "900 K": [0.048, 0.48, 4.7, null]}, "c": {"300 K": [0.056, 0.56, 5.4, null], "600 K": [0.055, 0.55, 5.3, null], "900 K": [0.054, 0.54, 5.3, null]}}, "fermi_level_above_the_conduction_band_bottom_eV": {"300 K": [-0.06, 0.01, 0.14, null], "600 K": [-0.17, -0.05, 0.12, null], "900 K": [-0.31, -0.12, 0.1, null]}, "conductivity_mass_in_electron_masses": {"300 K": [0.55, 0.55, 0.56, null], "600 K": [0.56, 0.56, 0.57, null], "900 K": [0.57, 0.57, 0.58, null]}, "seebeck_mass_in_electron_masses": {"300 K": [0.54, 0.54, 0.54, null], "600 K": [0.54, 0.54, 0.55, null], "900 K": [0.55, 0.55, 0.55, null]}, "highest_power_factor_over_relaxation_time_1e10_W_per_m_K2_s": {"300 K": 3.1, "600 K": 8.6, "900 K": 15}, "doping_at_that_power_factor_per_cm3": {"300 K": 4e+19, "600 K": 1e+20, "900 K": 2e+20}, "seebeck_coefficient_at_that_power_factor_microvolt_per_K": {"300 K": -130, "600 K": -131, "900 K": -134}, "gap_of_these_bands_eV": 6.36}, "ground_state": {"method": "r²SCAN", "program": "dft", "energy_above_hull_meV_per_atom": 0, "magnetic_order": "none"}, "notes_on_the_results": {"notes": ["The bands are r²SCAN's, corrected by a fit to HSE06's own levels at 52 k-points. Near the edges the fit misses a point that is left out of it by about 2 meV, on average.", "The bands have a gap of 6.36 eV, against a gap of 4.64 eV in r²SCAN with spin–orbit coupling.", "Within 0.3 eV of their bottom, the conduction bands have minima at Γ (one valley).", "A null Seebeck coefficient at one doping is where the Fermi level would lie over 0.5 eV beyond the gap, which wasn't calculated."], "on_the_method": {"known_error": "In our only tests with gaps over 1 eV in r²SCAN, on three oxides and TiCoSb, whose gaps reach 2.2 eV, it fell short of all 14 measured coefficients, typically by a third."}}, "run_times": {"this_property": ["r²SCAN+SOC single point with band energies, 4 runs (8 atoms, 98 k-points): from 7 s (bands at 27 k-points) to 16 s (bands at 107 k-points) on 16 vCPUs (AMD EPYC), summing to 46 s.", "r²SCAN+SOC single point with band energies (8 atoms, 98 k-points, bands at 14 k-points): 10 s on 4 vCPUs (AMD EPYC).", "Gaussian-process model of a hybrid's correction to the bands, 3 runs: 2 s each on 4 vCPUs (Intel Xeon), summing to 6 s.", "HSE06+SOC single point with band energies, 2 runs (8 atoms, 4×4×4 k-mesh, light settings): 47 s (bands at 17 k-points) and 64 s (bands at 21 k-points) on 16 vCPUs (AMD EPYC).", "BoltzTraP2, band interpolation and Boltzmann transport (8 atoms, 9 bands, 286 irreducible k-points): 15 s on 4 vCPUs (Intel Xeon).", "BoltzTraP2, band interpolation and search for valleys (8 atoms, 9 bands, 286 irreducible k-points): 6 s on 4 vCPUs (Intel Xeon).", "Together these used 44 vCPU-minutes."]}}